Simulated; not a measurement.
{"material": "amorphous SiO₂/largely crystalline HfO₂ with an oxide layer of 50% In and 50% Th", "family": "dipole layers between amorphous silica and largely crystalline hafnia", "design": {"dopant": "Th", "codopant": "In", "share": 50}, "added_cations_1e14_per_cm2": {"In": 3.63, "Th": 3.63}, "method": "Learned potentials made this structure. NEP89 quenched the two films, and PET-MAD relaxed them, and then, with every mass set to 25 u, melted the middle of the stack at 5000 K, held it at 3200 K for 4.5 ps, cooled it to 1400 K in 9 ps and then to 100 K, and relaxed it. r²SCAN at 500 eV (PAW, Γ point, dipole correction) then relaxed it for up to 12 steps, towards 0.12 eV/Å. Atoms tagged 0 stayed where the potentials put them, and those tagged 2 moved as one body. The undoped stacks' and crystalline oxides' values were calculated beforehand in the DFT code, with the same PAW files. A threshold shift is the vacuum step of a blank, which is the same stack with a layer of HfO₂, less this stack's.", "check_against_measurements": "This method missed its check: for six elements, differences between mean shifts were 0.32 V off, where 0.25 was allowed and predicting no change gives 0.44. That supports a large change's direction, and not its size. The other quantities are unchecked. No measured shift was compared for In. No measured shift was compared for Th.", "limits": "There is no silicon channel, gate metal or fixed charge, and the layer was put at the interface by hand. The potentials have no explicit long-range electrostatics. PET-MAD's energies favour large dipoles more than r²SCAN's do, so it probably exaggerates differences between layers. The slab's free faces can set its gap. The melt's height is fixed by an assumed volume for each oxide, which the added thickness mostly repeats.", "note": "This is one small glass. Its step scatters from glass to glass by 0.6 to 1.2 V, depending on the layer, so only the mean of many is a prediction. A state's shares are as the DFT code divides it among the atoms, and another division would give other shares.", "zero_of_the_shifts": "The blank only adds HfO₂ to HfO₂, which should shift nothing, yet its vacuum step lies 0.26 ± 0.05 V from that of the stack with no layer, for an unknown cause. So the zero of these shifts is unsure by about that much, and those from the blank were mostly more negative than the measured ones. This layer's mean shift is negative from the blank and positive from the stack with no layer, so the calculation doesn't show which way it moves a threshold.", "threshold_shift_of_all_cells_V": {"mean": -0.2, "standard_error": 0.065, "cells": 126, "mean_from_the_stack_with_no_layer": 0.063}, "r2SCAN": {"vacuum_step_hafnia_less_silica_eV": -0.872, "slab_gap_eV": 2.71, "highest_filled_state_shares": {"Si": 0.0, "O": 0.96, "Hf": 0.04, "Th": 0.0, "In": 0.0}, "lowest_empty_state_shares": {"Si": 0.04, "O": 0.52, "Hf": 0.02, "Th": 0.01, "In": 0.4}, "threshold_shift_V": -0.546, "largest_force_left_eV_per_angstrom": 0.756, "dopants": {"In": {"effective_coordination_number": 4.84, "oxygen_bond_angstrom": 2.15, "share_of_its_oxygens_on_Si": 0.69, "share_of_its_oxygens_on_Hf": 0.46}, "Th": {"effective_coordination_number": 6.29, "oxygen_bond_angstrom": 2.377, "share_of_its_oxygens_on_Si": 0.57, "share_of_its_oxygens_on_Hf": 0.52}}, "Si_O_Si_bridges": 38, "oxygens_on_one_Si": 20, "O_O_bonds": 0}, "structure_from_the_learned_potentials": {"cell_angstrom": [10.5, 10.5, 29.0], "elements": "Si O O Si Si Si Si O O Si Si O Si O O O O O O Si O O Si O O O O Si O Si O Si O O O O O O Si O O O Si O Si O Si Si O Si O Si Si O O Si O O O O O O O Si O Si O O O O O O O O O Hf Hf Hf O O O Hf O Hf O Hf O Hf Hf Hf O O O Hf O O Hf Hf O O Hf Hf O O O Hf O O Hf O O Hf O O O O O Hf Hf O O Hf O O Hf O O Hf Hf O O O O O O O O O O O Hf O O O O O O O O O Th O In Th O O O In In Th Th O O In O O", "tags": "0001100000110101011101100110010111110111010011111000110111100100101010101212122222122221221121121121212111221112112121221122122221112112112111221111111111111111111111", "positions_angstrom": [[0.76, 0.581, 5.849], [4.452, 4.374, 8.015], [8.65, 3.185, 6.738], [5.088, 4.027, 11.634], [9.337, 3.257, 10.125], [4.683, 7.5, 6.549], [5.706, 1.906, 5.942], [0.191, 9.733, 6.556], [2.17, 0.05, 5.197], [8.631, 1.666, 6.149], [6.409, 6.602, 10.564], [4.881, 7.144, 10.296], [9.533, 9.768, 7.698], [1.849, 5.917, 11.998], [4.379, 6.017, 5.936], [5.14, 1.636, 15.219], [1.183, 1.844, 6.775], [1.502, 0.347, 10.897], [6.249, 5.086, 11.162], [2.101, 0.258, 15.413], [5.341, 3.475, 5.677], [5.825, 10.484, 9.484], [6.099, 4.609, 15.484], [3.704, 10.429, 7.452], [3.813, 7.754, 7.905], [3.861, 10.312, 11.829], [7.446, 7.436, 11.577], [9.352, 4.511, 7.342], [2.787, 3.875, 6.038], [1.456, 7.426, 11.511], [4.206, 8.718, 5.558], [9.869, 6.345, 14.759], [10.257, 9.963, 9.121], [6.807, 3.602, 14.406], [2.373, 1.884, 15.274], [3.126, 10.099, 14.328], [7.197, 1.58, 5.399], [4.464, 8.051, 13.254], [3.267, 4.31, 9.093], [6.892, 4.472, 16.877], [8.646, 0.603, 7.392], [3.906, 3.95, 10.515], [1.56, 3.396, 6.986], [2.054, 3.38, 8.531], [3.49, 7.213, 9.403], [4.402, 4.507, 13.022], [8.982, 7.601, 12.257], [2.983, 0.99, 11.086], [2.328, 7.995, 10.235], [7.62, 7.162, 7.697], [9.89, 1.242, 5.156], [4.726, 0.668, 8.482], [3.414, 9.248, 12.993], [2.775, 2.207, 12.207], [8.622, 8.436, 7.694], [0.025, 0.552, 10.269], [7.18, 6.677, 9.165], [3.684, 1.318, 9.654], [5.562, 2.509, 11.987], [9.582, 4.357, 8.938], [0.354, 4.46, 6.707], [9.411, 0.313, 11.413], [4.675, 0.869, 5.222], [4.265, 4.461, 6.391], [10.455, 2.1, 9.799], [3.661, 10.243, 5.827], [2.711, 5.807, 9.214], [8.454, 5.859, 7.113], [10.33, 7.611, 11.322], [5.608, 1.663, 7.559], [9.776, 3.988, 11.557], [6.298, 7.531, 6.81], [3.269, 3.173, 18.643], [6.43, 1.626, 23.842], [7.884, 1.281, 19.194], [4.992, 1.625, 22.316], [3.911, 2.765, 14.185], [10.247, 5.12, 22.312], [6.104, 10.374, 22.029], [8.875, 5.119, 23.78], [3.578, 6.88, 21.836], [10.242, 1.624, 22.313], [0.579, 10.424, 15.015], [4.989, 8.626, 22.322], [3.576, 10.378, 21.833], [7.577, 10.373, 23.414], [8.836, 3.365, 21.828], [0.715, 6.869, 19.618], [7.58, 6.872, 23.414], [7.58, 3.37, 23.412], [2.956, 10.454, 19.406], [5.041, 8.606, 15.973], [3.618, 8.63, 23.794], [1.074, 3.709, 19.033], [7.503, 5.346, 19.657], [8.83, 6.875, 21.829], [4.052, 1.343, 18.705], [1.058, 10.008, 19.062], [1.178, 8.625, 23.841], [9.803, 6.822, 18.17], [2.327, 6.875, 23.418], [8.392, 5.222, 17.972], [6.113, 3.373, 22.021], [0.589, 1.64, 19.159], [8.11, 1.554, 13.376], [6.597, 10.431, 19.84], [0.863, 3.372, 22.021], [6.436, 5.121, 23.842], [9.26, 1.571, 17.933], [2.23, 4.169, 14.164], [2.23, 5.536, 19.18], [2.329, 3.372, 23.415], [5.897, 6.078, 14.842], [0.926, 6.641, 14.675], [0.856, 6.874, 22.028], [3.202, 6.583, 16.527], [0.854, 10.376, 22.027], [8.664, 8.509, 17.343], [2.325, 10.376, 23.418], [8.87, 8.624, 23.784], [9.689, 3.585, 18.056], [7.004, 1.042, 15.053], [3.62, 1.625, 23.79], [3.585, 3.371, 21.832], [6.579, 7.101, 19.552], [6.105, 6.875, 22.03], [1.183, 5.122, 23.841], [10.241, 8.625, 22.314], [4.996, 5.122, 22.317], [7.245, 7.032, 17.618], [9.094, 6.286, 13.259], [0.073, 8.712, 20.232], [8.826, 10.375, 21.827], [5.327, 8.674, 20.136], [5.236, 1.5, 20.218], [6.43, 8.624, 23.844], [4.867, 6.336, 18.715], [5.47, 0.036, 18.11], [1.178, 1.628, 23.842], [1.562, 4.219, 17.134], [3.576, 5.071, 17.769], [0.064, 2.578, 13.669], [3.624, 5.123, 23.786], [8.87, 1.619, 23.787], [8.856, 8.894, 13.2], [8.584, 1.805, 16.105], [8.954, 7.363, 15.621], [7.912, 2.545, 10.355], [2.007, 8.423, 12.709], [4.47, 4.189, 15.76], [4.004, 8.562, 17.832], [2.483, 10.36, 16.938], [8.687, 3.629, 13.51], [6.596, 8.21, 14.523], [7.615, 9.745, 16.02], [6.393, 10.254, 13.503], [7.755, 8.847, 19.205], [1.289, 3.832, 12.284], [0.764, 3.39, 15.485], [3.166, 6.278, 14.317], [6.888, 0.776, 11.35], [9.594, 4.763, 15.2], [1.833, 8.192, 18.509], [9.883, 0.348, 13.466], [9.961, 10.095, 17.778], [10.478, 5.029, 20.151]]}, "structure_after_r2SCAN": {"cell_angstrom": [10.5, 10.5, 29.0], "elements": "Si O O Si Si Si Si O O Si Si O Si O O O O O O Si O O Si O O O O Si O Si O Si O O O O O O Si O O O Si O Si O Si Si O Si O Si Si O O Si O O O O O O O Si O Si O O O O O O O O O Hf Hf Hf O O O Hf O Hf O Hf O Hf Hf Hf O O O Hf O O Hf Hf O O Hf Hf O O O Hf O O Hf O O Hf O O O O O Hf Hf O O Hf O O Hf O O Hf Hf O O O O O O O O O O O Hf O O O O O O O O O Th O In Th O O O In In Th Th O O In O O", "tags": "0001100000110101011101100110010111110111010011111000110111100100101010101212122222122221221121121121212111221112112121221122122221112112112111221111111111111111111111", "positions_angstrom": [[0.76, 0.581, 5.849], [4.452, 4.374, 8.015], [8.65, 3.185, 6.738], [5.017, 4.085, 11.649], [9.251, 3.247, 10.093], [4.683, 7.5, 6.549], [5.706, 1.906, 5.942], [0.191, 9.733, 6.556], [2.17, 0.05, 5.197], [8.631, 1.666, 6.149], [6.33, 6.616, 10.522], [4.798, 7.103, 10.247], [9.533, 9.768, 7.698], [1.69, 5.93, 11.906], [4.379, 6.017, 5.936], [4.909, 1.67, 15.515], [1.183, 1.844, 6.775], [1.498, 0.401, 10.761], [6.212, 5.129, 11.196], [2.125, 0.259, 15.077], [5.341, 3.475, 5.677], [5.797, 10.436, 9.446], [6.088, 4.513, 15.451], [3.704, 10.429, 7.452], [3.813, 7.754, 7.905], [3.86, 10.304, 11.52], [7.323, 7.557, 11.466], [9.352, 4.511, 7.342], [2.787, 3.875, 6.038], [1.351, 7.448, 11.435], [4.206, 8.718, 5.558], [9.66, 6.369, 14.591], [10.218, 9.95, 9.128], [6.558, 3.348, 14.371], [2.266, 1.903, 15.166], [3.153, 10.319, 13.897], [7.197, 1.58, 5.399], [4.463, 8.057, 12.929], [3.245, 4.337, 9.072], [6.896, 4.188, 16.788], [8.646, 0.603, 7.392], [3.852, 4.058, 10.517], [1.56, 3.396, 6.986], [2.054, 3.38, 8.531], [3.415, 7.199, 9.363], [4.313, 4.588, 13.017], [8.864, 7.719, 12.148], [2.957, 1.066, 10.973], [2.242, 7.992, 10.159], [7.62, 7.162, 7.697], [9.89, 1.242, 5.156], [4.726, 0.668, 8.482], [3.433, 9.271, 12.708], [2.707, 2.252, 12.113], [8.622, 8.436, 7.694], [-0.02, 0.573, 10.251], [7.132, 6.631, 9.134], [3.721, 1.45, 9.58], [5.465, 2.554, 11.971], [9.582, 4.357, 8.938], [0.354, 4.46, 6.707], [9.386, 0.364, 11.408], [4.675, 0.869, 5.222], [4.265, 4.461, 6.391], [10.364, 2.1, 9.735], [3.661, 10.243, 5.827], [2.626, 5.814, 9.104], [8.454, 5.859, 7.113], [10.24, 7.747, 11.255], [5.608, 1.663, 7.559], [9.661, 3.97, 11.531], [6.298, 7.531, 6.81], [2.884, 2.962, 18.304], [5.752, 1.48, 23.337], [7.356, 1.142, 18.618], [4.314, 1.478, 21.811], [3.85, 2.858, 14.198], [9.569, 4.974, 21.807], [5.426, 10.227, 21.524], [8.196, 4.972, 23.275], [2.9, 6.734, 21.332], [9.564, 1.478, 21.808], [0.614, 10.329, 14.802], [4.311, 8.48, 21.817], [2.898, 10.232, 21.329], [6.899, 10.227, 22.909], [8.158, 3.218, 21.324], [0.486, 6.742, 19.316], [6.902, 6.726, 22.91], [6.902, 3.223, 22.907], [2.432, 10.736, 18.825], [4.522, 7.876, 15.525], [2.94, 8.484, 23.289], [0.749, 3.498, 18.935], [7.133, 5.144, 19.465], [8.152, 6.728, 21.325], [3.771, 1.217, 17.848], [0.649, 10.026, 19.309], [0.5, 8.479, 23.336], [9.672, 6.699, 17.796], [1.649, 6.728, 22.914], [8.287, 5.056, 17.943], [5.435, 3.226, 21.516], [-0.061, 1.519, 19.414], [7.904, 1.534, 13.251], [6.114, 10.31, 19.434], [0.185, 3.226, 21.516], [5.757, 4.974, 23.337], [8.968, 1.361, 17.686], [2.135, 4.201, 14.144], [1.93, 5.256, 19.201], [1.651, 3.226, 22.91], [6.258, 5.908, 14.707], [0.723, 6.671, 14.516], [0.178, 6.728, 21.523], [2.624, 6.412, 16.538], [0.176, 10.229, 21.523], [8.465, 8.369, 17.265], [1.647, 10.229, 22.913], [8.192, 8.478, 23.28], [9.503, 3.311, 17.743], [6.746, 1.0, 14.989], [2.942, 1.479, 23.286], [2.907, 3.225, 21.328], [6.277, 6.912, 19.34], [5.427, 6.729, 21.526], [0.505, 4.976, 23.336], [9.563, 8.479, 21.809], [4.318, 4.976, 21.813], [7.119, 6.806, 17.46], [8.945, 6.379, 13.082], [-0.57, 8.435, 19.83], [8.148, 10.229, 21.322], [4.846, 8.511, 19.717], [4.734, 1.327, 19.65], [5.752, 8.477, 23.34], [4.574, 6.129, 18.491], [5.144, -0.335, 17.69], [0.499, 1.482, 23.338], [1.209, 4.178, 17.079], [3.231, 4.892, 17.66], [-0.08, 2.561, 13.592], [2.946, 4.977, 23.282], [8.192, 1.473, 23.282], [8.639, 8.997, 13.094], [8.602, 1.507, 15.74], [8.77, 7.423, 15.429], [7.809, 2.561, 10.286], [1.996, 8.417, 12.621], [4.406, 4.309, 15.718], [3.636, 8.379, 17.55], [2.771, 10.202, 16.429], [8.488, 3.565, 13.396], [6.459, 8.102, 14.364], [7.283, 9.596, 15.936], [6.128, 10.3, 13.487], [7.359, 8.698, 18.988], [1.193, 3.845, 12.253], [0.557, 3.383, 15.383], [2.971, 6.442, 14.3], [6.82, 0.781, 11.332], [9.39, 4.77, 14.969], [1.64, 8.238, 18.647], [9.704, 0.404, 13.513], [9.833, 9.992, 17.713], [9.916, 4.924, 19.656]]}, "run_times": ["melt and quench of 2 cells with the learned potential PET-MAD, 64 runs (166 atoms): 2,127 to 7,478 s each on 4 vCPUs (AMD EPYC, Intel Xeon).", "r²SCAN relaxation, 128 runs (166 atoms): 109 to 1,569 s each on 16 vCPUs (AMD EPYC, Intel Xeon).", "HSE06 single point, 4 runs (166 atoms): 486 to 1,029 s each on 16 vCPUs (AMD EPYC, Intel Xeon)."]}